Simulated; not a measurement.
{"film": "amorphous InGaZnO₄ of low density (5.24 g/cm³)", "defect": "one added H", "method": "Plane-wave PAW DFT in VASP 6.6.1, with the potentials In_d, Ga_d_GW, Zn, O and H, at 450 eV, in a periodic amorphous cell of about 72 metal atoms, made self-consistent at the one k-point (¼, ¼, ¼). Each run begins with a rough one in PBEsol, which in a charged cell gives a BRMIX warning, as it starts from neutral atoms. Every run is a single point at a structure that r²SCAN relaxed in our DFT code, in a cell that a learned potential had quenched. A defect's structure is a minimum from a search about one site. It needn't be the lowest there, nor its charge the stable one. The cell has one defect for about 100 O, and a uniform background cancels any charge. Its O are matched to the perfect film's by the least movement, which also names any vacant site, and a distance from the defect is from the nearest of that site and its H. r²SCAN and LAK are meta-GGAs, and HSE06 is a screened hybrid. A quadrupole coupling, as NMR sees it, is C_Q = eQV_zz/h, where V_zz is the largest principal value in size of the electric field gradient at the nucleus, with the atoms at rest and no spin. η is that tensor's asymmetry, from 0 to 1, and near 1 the sign of C_Q means little. Q is 2.85783 for ²H, −25.58 for ¹⁷O, 772 for ¹¹⁵In, 107 for ⁷¹Ga and 122 for ⁶⁷Zn, in mb (Pyykkö, Mol. Phys. 116, 1328, 2018), the last good to 8%. The cores are frozen, so their polarisation is left out. The atoms described are any H, any hydroxyl's O, the nearest metal to any H on metal and, where electrons are trapped, the nearby metal or pair of metals whose spheres gain most s electrons in r²SCAN. Beside an H, those must also match the metals that hold the electrons in our DFT code. If that leaves no O or no metal, the most changed one is added, which is that within 4 Å whose 1s level the defect moves most, up or down. In, Ga and Zn count as bonded to O within 2.65, 2.35 and 2.5 Å, and to H within 2.45, 2.2 and 2.25, and H to O within 1.3.", "film's_making": "The film is modelled by 8 cubic, periodic and stoichiometric cells of 168 atoms, with no surface and no hydrogen of their own. A learned potential cooled each from a melt, at 10 K/ps from 1,900 to 700 K, in a swollen box that it then released, which left it less dense, with wider voids. r²SCAN relaxed the cells to zero pressure, though a cube keeps a shear stress of about 1 GPa, and aged them: it put a vacancy (neutral, and +2) or a proton at each O, or a hydride beside each metal atom, relaxed, undid that and relaxed again, and kept any form that was over 0.04 eV lower with no O–O or metal–metal bond. A wider search can still find lower ones. A sputtered or ALD film isn't made so, and its structure may differ.", "known_errors": "Against PySCF's r²SCAN with all electrons in 11 small molecules, the gradients at In, Ga and Zn were on average 10 to 12% too small with the usual potentials, and 2 to 4% with semicore ones, which free the next s and p shells. With either they were about 4% too small at O, and 3% too large at H. In four cells of amorphous InGaZnO₄, semicore potentials raised In's by 10%, Ga's by 9% and Zn's by 4%. No value here is corrected for that. In five defects' cells with the usual potentials, a cutoff of 600 eV or four k-points moved an element's in r²SCAN by under 1% on average. No larger cell was tried, and no second code has repeated a film.", "lab_check": "Against seven measured couplings of Zn, Ga and O in crystalline oxides and hydroxides, r²SCAN's median miss was 20%, which misses our bar of 15%, LAK's 20% and HSE06's 18%. r²SCAN's were 20 to 26% too small at three Ga, 43% at the one Zn, and up to 17% too large at three O. With semicore potentials, which we tried afterwards, its median miss was 18%. We found none at In or H, or in a film.", "series": "Quadrupole couplings: added H atoms in amorphous InGaZnO₄ of low density (5.24 g/cm³)", "cell": {"name": "cell 4, site 124", "atoms_with_no_defect": "In24 Ga24 Zn24 O96", "side_Å": 13.5, "film's_density_g/cm³": 5.24}, "charge": "+1", "hydrogen_is": "a hydroxyl", "atoms_within_4_Å_of_the_defect_or_described_below,_by_their_numbers_in_this_cell,_xyz_in_Å": "H 168: 0.00 0.00 0.00; O 137: -0.35 -0.87 -0.26; O 149: 1.21 1.73 -0.39; Zn 65: -0.63 -0.55 -2.32; Zn 50: 1.30 -2.21 -0.19; Zn 52: -1.38 -1.87 1.17; O 146: 2.54 -0.74 0.14; In 2: 2.21 1.01 1.28; In 12: 2.08 1.03 -2.22; O 143: 1.15 -0.58 -3.07; O 97: 0.93 1.41 2.92; O 124: -1.44 -0.99 2.95; Zn 60: -2.56 1.91 -1.43; O 76: -1.64 1.03 -2.95; O 83: 1.37 -2.75 1.77; O 104: -1.54 3.37 -0.62; Zn 51: -1.02 0.91 3.51; O 163: -3.14 -2.10 0.24; O 159: -1.68 -2.07 -2.74; In 16: 0.71 3.73 -0.78; O 131: -3.79 0.89 -0.11; O 156: 1.05 -3.46 -1.64", "about_this_form": ["The film doesn't go back once this defect is undone, so its changes include a lasting rearrangement."], "nuclei": [{"nucleus": "²H of atom 168", "is": "a hydroxyl's H", "neighbours_(and_how_many_O_each_metal_has)": "nearest O at 0.971 and 2.15 Å; its O has Zn at 2.03 Å (4 O), Zn at 2.11 Å (4 O), Zn at 2.12 Å (4 O)", "C_Q_MHz": {"r²SCAN": 0.282, "LAK": 0.282, "HSE06": 0.284}, "η": {"r²SCAN": 0.03, "LAK": 0.03, "HSE06": 0.03}}, {"nucleus": "¹⁷O of atom 137", "is": "a hydroxyl's O", "neighbours_(and_how_many_O_each_metal_has)": "Zn at 2.03 Å (4 O), Zn at 2.11 Å (4 O), Zn at 2.12 Å (4 O); H at 0.971 Å", "from_the_defect_Å": 0.97, "in_the_perfect_film": "Zn at 1.96 Å (4 O), Zn at 2.08 Å (4 O), Zn at 2.11 Å (4 O), In at 2.14 Å (5 O)", "moved_from_there_Å": 0.27, "in_the_perfect_film_in_r²SCAN": {"C_Q_MHz": 2.26, "η": 0.88}, "C_Q_MHz": {"r²SCAN": -5.97, "LAK": -6.21, "HSE06": -6.05}, "η": {"r²SCAN": 0.61, "LAK": 0.55, "HSE06": 0.6}}, {"nucleus": "¹¹⁵In of atom 12", "is": "the most changed metal within 4 Å", "neighbours": "O at 2.04, 2.13, 2.14, 2.18 and 2.30 Å; nearest metal Zn at 3.14 Å", "from_the_defect_Å": 3.21, "in_the_perfect_film": "O at 2.06, 2.11, 2.14, 2.16, 2.43 and 2.49 Å; nearest metal Zn at 3.11 Å", "moved_from_there_Å": 0.21, "in_the_perfect_film_in_r²SCAN": {"C_Q_MHz": 219, "η": 0.71}, "C_Q_MHz": {"r²SCAN": 147, "LAK": 146, "HSE06": 157}, "η": {"r²SCAN": 0.78, "LAK": 0.78, "HSE06": 0.79}}], "other_atoms_within_4_Å": {"columns": "the atom (and its neighbours), its distance from the defect in Å, C_Q in MHz in the perfect film in r²SCAN, the same here in r²SCAN, LAK and HSE06, and η here in r²SCAN", "rows": ["O 149 (In3) 2.15 5.09 3.76 3.37 4.02 0.27", "Zn 65 (4 O) 2.47 -8.2 18.2 18.6 18.7 0.62", "Zn 50 (4 O) 2.57 -18.4 -22.0 -22.4 -23.1 0.59", "Zn 52 (4 O) 2.60 14.0 -11.6 -11.8 -12.1 0.97", "O 146 (InGaZn, was In2GaZn) 2.65 -2.41 4.79 4.53 4.99 0.38", "In 2 (5 O) 2.75 167 239 236 252 0.57", "O 143 (InZn2) 3.32 5.27 4.94 4.56 5.19 0.66", "O 97 (In2Zn2) 3.37 -2.12 -1.65 -1.44 -1.81 0.65", "O 124 (In2Zn2) 3.43 1.57 1.30 1.19 1.38 0.32", "Zn 60 (4 O) 3.50 20.3 20.2 20.7 20.5 0.58", "O 76 (In2Zn2) 3.53 -2.04 -1.57 -1.54 -1.61 0.69", "O 83 (InGaZn) 3.54 4.73 4.19 3.79 4.42 0.80", "O 104 (In2Zn2) 3.76 2.62 2.61 2.43 2.74 0.25", "Zn 51 (5 O) 3.77 22.3 18.1 18.6 18.5 0.16", "O 163 (GaZn3) 3.78 -2.92 2.78 2.51 2.94 0.88", "O 159 (InZn2) 3.82 4.98 4.94 4.53 5.16 0.29", "In 16 (6 O) 3.88 336 295 293 310 0.54", "O 131 (InGaZn) 3.89 5.48 5.59 5.18 5.82 0.41", "O 156 (In2GaZn) 3.97 2.97 3.74 3.59 3.83 0.28"]}, "run_times": ["r²SCAN ground state, with core levels and field gradients, in VASP, 2 runs (168 to 169 atoms): 655 to 732 s each on 16 vCPUs (AMD EPYC).", "LAK ground state, with core levels and field gradients, in VASP (169 atoms): 976 s on 16 vCPUs (AMD EPYC).", "HSE06 ground state, with core levels and field gradients, in VASP (169 atoms): 3,117 s on 16 vCPUs (AMD EPYC)."]}